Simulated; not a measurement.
{"material": "amorphous SiO₂/largely crystalline HfO₂ with an oxide layer of W", "family": "dipole layers between amorphous silica and largely crystalline hafnia", "design": {"dopant": "W", "codopant": null, "share": 50}, "added_cations_1e14_per_cm2": {"W": 7.26}, "method": "Learned potentials made this structure. NEP89 quenched the two films, and PET-MAD relaxed them, and then, with every mass set to 25 u, melted the middle of the stack at 5000 K, held it at 3200 K for 4.5 ps, cooled it to 1400 K in 9 ps and then to 100 K, and relaxed it. r²SCAN at 500 eV (PAW, Γ point, dipole correction) then relaxed it for up to 12 steps, towards 0.12 eV/Å. Atoms tagged 0 stayed where the potentials put them, and those tagged 2 moved as one body. The undoped stacks' and crystalline oxides' values were calculated beforehand in the DFT code, with the same PAW files. A threshold shift is the vacuum step of a blank, which is the same stack with a layer of HfO₂, less this stack's.", "check_against_measurements": "This method missed its check: for six elements, differences between mean shifts were 0.32 V off, where 0.25 was allowed and predicting no change gives 0.44. That supports a large change's direction, and not its size. The other quantities are unchecked. No measured shift was compared for W.", "limits": "There is no silicon channel, gate metal or fixed charge, and the layer was put at the interface by hand. The potentials have no explicit long-range electrostatics. PET-MAD's energies favour large dipoles more than r²SCAN's do, so it probably exaggerates differences between layers. The slab's free faces can set its gap. The melt's height is fixed by an assumed volume for each oxide, which the added thickness mostly repeats.", "note": "This is one small glass. Its step scatters from glass to glass by 0.6 to 1.2 V, depending on the layer, so only the mean of many is a prediction. A state's shares are as the DFT code divides it among the atoms, and another division would give other shares.", "zero_of_the_shifts": "The blank only adds HfO₂ to HfO₂, which should shift nothing, yet its vacuum step lies 0.26 ± 0.05 V from that of the stack with no layer, for an unknown cause. So the zero of these shifts is unsure by about that much, and those from the blank were mostly more negative than the measured ones. This layer's mean shift is negative from the blank and positive from the stack with no layer, so the calculation doesn't show which way it moves a threshold.", "threshold_shift_of_all_cells_V": {"mean": -0.239, "standard_error": 0.08, "cells": 127, "mean_from_the_stack_with_no_layer": 0.022}, "r2SCAN": {"vacuum_step_hafnia_less_silica_eV": 0.408, "slab_gap_eV": 2.695, "highest_filled_state_shares": {"Si": 0.0, "O": 0.95, "Hf": 0.05, "W": 0.0}, "lowest_empty_state_shares": {"Si": 0.0, "O": 0.38, "Hf": 0.02, "W": 0.6}, "threshold_shift_V": -0.804, "largest_force_left_eV_per_angstrom": 0.347, "dopants": {"W": {"effective_coordination_number": 4.75, "oxygen_bond_angstrom": 1.859, "share_of_its_oxygens_on_Si": 0.03, "share_of_its_oxygens_on_Hf": 0.65}}, "Si_O_Si_bridges": 47, "oxygens_on_one_Si": 2, "O_O_bonds": 0}, "structure_from_the_learned_potentials": {"cell_angstrom": [10.5, 10.5, 32.0], "elements": "Si O O Si Si Si Si O O Si Si O Si O O O O O O Si O O Si O O O O Si O Si O Si O O O O O O Si O O O Si O Si O Si Si O Si O Si Si O O Si O O O O O O O Si O Si O O O O O O O O O O Hf O O O O O O Hf Hf O Hf Hf Hf Hf O Hf O O Hf Hf Hf O O O O O O Hf Hf O O O O O O O Hf O O Hf O O O O O Hf O Hf O O O O O O O Hf O Hf O Hf Hf O O O Hf O Hf Hf O O O W O O O O O O O O O O O O O W W W W O W O O O O O O W W O", "tags": "11100111110010101000110110011010100010101011100001110010100110110111010111121121121111111211121121112122112111212211122121112212122112112111221111111111111111111111111111111111", "positions_angstrom": [[10.489, 1.842, 12.086], [4.147, 4.338, 10.874], [2.837, 8.344, 11.547], [3.596, 3.694, 6.752], [5.059, 10.08, 8.571], [7.244, 4.793, 12.266], [1.634, 5.451, 13.065], [9.457, 0.6, 12.04], [1.846, 9.402, 13.839], [1.595, 8.4, 12.586], [6.963, 6.134, 8.339], [6.933, 4.547, 8.629], [9.547, 9.693, 11.211], [4.485, 0.013, 5.361], [5.799, 4.38, 12.902], [4.47, 0.942, 7.875], [10.156, 2.395, 13.61], [0.477, 1.61, 8.018], [4.698, 9.013, 7.424], [1.615, 8.083, 7.21], [3.17, 5.002, 13.294], [10.097, 5.592, 9.54], [4.222, 6.594, 6.704], [10.227, 3.114, 11.095], [7.615, 3.853, 10.982], [10.227, 4.294, 7.361], [6.672, 10.283, 8.738], [4.202, 9.198, 11.378], [1.648, 1.173, 15.252], [5.058, 1.201, 6.358], [8.458, 4.526, 13.307], [3.952, 9.093, 5.96], [9.917, 10.302, 9.773], [4.401, 7.62, 5.424], [2.312, 8.982, 6.001], [0.42, 6.954, 7.138], [1.43, 6.999, 13.335], [8.428, 6.353, 7.636], [4.243, 3.142, 9.758], [5.656, 6.439, 7.447], [0.252, 8.794, 11.792], [4.059, 3.789, 8.299], [3.136, 1.452, 11.838], [3.29, 1.933, 10.289], [7.142, 3.244, 9.543], [4.502, 2.638, 5.907], [7.608, 0.792, 7.839], [0.862, 3.185, 7.835], [8.03, 2.126, 8.71], [6.989, 7.718, 11.108], [1.521, 1.318, 12.058], [0.427, 4.437, 10.371], [9.959, 5.845, 7.877], [2.048, 3.235, 6.735], [8.19, 8.814, 11.237], [10.395, 0.1, 8.272], [6.857, 7.166, 9.591], [1.39, 3.783, 9.262], [3.802, 5.15, 6.103], [4.243, 9.664, 9.847], [3.7, 9.4, 15.698], [8.996, 0.065, 7.41], [3.808, 2.57, 12.792], [4.253, 4.103, 12.49], [0.916, 9.347, 8.011], [9.683, 3.917, 14.111], [5.737, 2.509, 9.834], [5.616, 8.443, 11.623], [6.688, 1.162, 6.523], [1.253, 5.159, 11.527], [2.917, 7.122, 7.619], [7.258, 6.385, 11.989], [3.476, 8.071, 23.079], [9.053, 10.041, 22.099], [6.482, 8.501, 22.689], [6.777, 0.334, 26.639], [9.518, 4.068, 17.589], [6.513, 7.102, 17.921], [8.707, 6.11, 24.999], [0.76, 8.428, 22.117], [2.936, 2.478, 19.869], [9.971, 4.07, 24.258], [5.485, 9.927, 20.348], [9.027, 10.212, 18.925], [7.83, 2.688, 20.736], [6.277, 1.674, 21.78], [2.418, 9.407, 21.748], [4.905, 7.026, 22.123], [0.262, 2.337, 23.177], [5.305, 5.91, 25.508], [9.033, 7.416, 22.763], [5.608, 2.353, 23.72], [4.084, 2.669, 22.369], [3.618, 9.502, 25.467], [7.141, 5.55, 19.727], [10.376, 5.992, 23.693], [7.644, 7.688, 24.293], [3.883, 0.114, 22.545], [5.892, 7.16, 20.337], [6.798, 9.791, 17.883], [6.69, 4.912, 26.483], [4.171, 7.607, 13.739], [0.41, 7.611, 24.763], [5.537, 9.953, 25.448], [1.592, 1.507, 18.678], [0.412, 4.059, 19.27], [7.451, 2.777, 24.549], [6.014, 6.274, 23.667], [7.779, 0.824, 19.998], [6.92, 4.446, 21.284], [2.029, 2.573, 24.384], [1.354, 0.71, 22.506], [2.782, 0.645, 24.211], [6.103, 7.981, 25.619], [0.199, 5.853, 21.591], [7.149, 10.164, 21.772], [9.37, 2.668, 21.839], [6.423, 0.366, 23.831], [4.663, 4.197, 24.485], [0.245, 2.419, 17.235], [3.551, 6.642, 26.011], [3.002, 4.21, 23.325], [0.22, 8.964, 19.447], [9.772, 7.663, 20.778], [8.586, 9.368, 24.91], [9.93, 0.902, 24.354], [2.644, 10.479, 19.972], [8.942, 2.497, 26.588], [6.224, 6.493, 15.188], [1.878, 5.736, 23.976], [4.498, 1.388, 25.035], [4.301, 1.32, 20.856], [5.902, 1.353, 16.122], [8.219, 1.026, 25.469], [3.173, 8.04, 20.516], [10.207, 9.425, 23.645], [8.344, 4.153, 25.684], [10.388, 1.057, 19.436], [1.554, 3.792, 21.811], [3.724, 5.478, 21.915], [2.501, 7.769, 24.766], [1.496, 9.7, 24.515], [2.18, 8.568, 18.849], [10.002, 1.366, 15.642], [1.504, 8.055, 16.713], [5.474, 4.976, 18.674], [7.58, 4.884, 16.888], [10.172, 7.604, 16.445], [8.924, 6.299, 19.631], [1.277, 6.671, 19.521], [9.574, 7.46, 14.854], [10.211, 5.868, 17.036], [7.946, 8.776, 20.092], [3.029, 4.837, 19.299], [8.206, 0.688, 14.737], [8.172, 3.719, 19.028], [3.937, 0.085, 12.197], [2.011, 10.352, 17.546], [8.643, 0.789, 17.145], [0.564, 4.736, 14.056], [9.25, 3.438, 15.587], [4.838, 7.917, 15.267], [4.098, 3.545, 18.477], [1.907, 9.964, 15.624], [5.942, 8.641, 19.042], [4.337, 8.665, 18.322], [1.417, 5.018, 20.353], [4.184, 6.777, 16.513], [5.272, 2.366, 19.229], [2.974, 2.678, 17.399], [4.826, 4.15, 16.62], [0.019, 9.829, 15.751], [9.001, 8.5, 17.424], [5.96, 5.59, 16.792], [7.101, 0.16, 16.069], [6.313, 9.159, 15.295]]}, "structure_after_r2SCAN": {"cell_angstrom": [10.5, 10.5, 32.0], "elements": "Si O O Si Si Si Si O O Si Si O Si O O O O O O Si O O Si O O O O Si O Si O Si O O O O O O Si O O O Si O Si O Si Si O Si O Si Si O O Si O O O O O O O Si O Si O O O O O O O O O O Hf O O O O O O Hf Hf O Hf Hf Hf Hf O Hf O O Hf Hf Hf O O O O O O Hf Hf O O O O O O O Hf O O Hf O O O O O Hf O Hf O O O O O O O Hf O Hf O Hf Hf O O O Hf O Hf Hf O O O W O O O O O O O O O O O O O W W W W O W O O O O O O W W O", "tags": "11100111110010101000110110011010100010101011100001110010100110110111010111121121121111111211121121112122112111212211122121112212122112112111221111111111111111111111111111111111", "positions_angstrom": [[10.573, 1.952, 12.209], [4.238, 4.426, 10.844], [2.918, 8.516, 11.708], [3.596, 3.694, 6.752], [5.059, 10.08, 8.571], [7.347, 4.861, 12.265], [1.73, 5.609, 13.006], [9.529, 0.726, 12.066], [1.893, 9.546, 14.041], [1.671, 8.588, 12.748], [6.963, 6.134, 8.339], [6.933, 4.547, 8.629], [9.625, 9.801, 11.264], [4.485, 0.013, 5.361], [5.884, 4.511, 12.887], [4.47, 0.942, 7.875], [10.223, 2.511, 13.726], [0.477, 1.61, 8.018], [4.698, 9.013, 7.424], [1.615, 8.083, 7.21], [3.277, 5.191, 13.223], [10.118, 5.612, 9.533], [4.222, 6.594, 6.704], [10.338, 3.234, 11.219], [7.677, 3.886, 10.983], [10.227, 4.294, 7.361], [6.672, 10.283, 8.738], [4.299, 9.303, 11.433], [1.766, 1.431, 15.376], [5.058, 1.201, 6.358], [8.523, 4.577, 13.34], [3.952, 9.093, 5.96], [9.975, 10.355, 9.797], [4.401, 7.62, 5.424], [2.312, 8.982, 6.001], [0.42, 6.954, 7.138], [1.493, 7.131, 13.37], [8.428, 6.353, 7.636], [4.282, 3.191, 9.773], [5.656, 6.439, 7.447], [0.345, 8.973, 11.907], [4.059, 3.789, 8.299], [3.216, 1.563, 11.899], [3.308, 2.019, 10.335], [7.17, 3.258, 9.561], [4.502, 2.638, 5.907], [7.608, 0.792, 7.839], [0.862, 3.185, 7.835], [8.03, 2.126, 8.71], [7.082, 7.781, 11.09], [1.609, 1.419, 12.185], [0.497, 4.509, 10.389], [9.959, 5.845, 7.877], [2.048, 3.235, 6.735], [8.29, 8.876, 11.226], [10.395, 0.1, 8.272], [6.889, 7.19, 9.582], [1.39, 3.783, 9.262], [3.802, 5.15, 6.103], [4.265, 9.681, 9.868], [3.824, 9.712, 15.832], [8.996, 0.065, 7.41], [3.889, 2.716, 12.809], [4.343, 4.238, 12.469], [0.916, 9.347, 8.011], [9.788, 4.069, 14.167], [5.764, 2.528, 9.853], [5.713, 8.512, 11.615], [6.688, 1.162, 6.523], [1.364, 5.326, 11.453], [2.917, 7.122, 7.619], [7.409, 6.449, 11.958], [3.418, 8.409, 23.27], [9.064, 10.169, 22.182], [6.427, 8.836, 22.827], [6.718, 0.667, 26.824], [9.737, 4.428, 17.826], [6.65, 7.447, 18.101], [8.648, 6.444, 25.184], [0.762, 8.775, 22.371], [3.016, 2.87, 20.047], [9.912, 4.403, 24.442], [5.534, 10.286, 20.515], [9.112, 10.59, 19.107], [7.732, 3.051, 20.848], [6.259, 2.014, 21.98], [2.38, 9.797, 21.934], [4.748, 7.363, 22.202], [0.184, 2.706, 23.305], [5.246, 6.244, 25.693], [8.979, 7.676, 22.973], [5.556, 2.701, 23.92], [4.06, 3.058, 22.55], [3.559, 9.835, 25.652], [7.248, 5.967, 19.948], [10.332, 6.317, 23.873], [7.585, 8.022, 24.477], [3.838, 0.478, 22.736], [5.881, 7.497, 20.501], [6.835, 10.178, 18.045], [6.63, 5.245, 26.667], [4.314, 7.886, 13.896], [0.35, 7.944, 24.948], [5.478, 10.286, 25.633], [1.722, 1.881, 18.847], [0.662, 4.498, 19.478], [7.392, 3.11, 24.734], [5.812, 6.638, 23.794], [7.842, 1.158, 20.196], [6.91, 4.83, 21.453], [1.97, 2.907, 24.568], [1.3, 1.053, 22.699], [2.722, 0.978, 24.396], [6.044, 8.314, 25.804], [0.364, 6.309, 21.729], [7.119, 10.51, 21.962], [9.187, 2.905, 22.063], [6.364, 0.699, 24.016], [4.604, 4.53, 24.67], [0.401, 2.753, 17.42], [3.492, 6.975, 26.195], [2.886, 4.479, 23.554], [0.319, 9.244, 19.662], [9.701, 8.178, 21.08], [8.527, 9.701, 25.095], [9.871, 1.235, 24.539], [2.697, 10.844, 20.154], [8.883, 2.831, 26.773], [6.437, 6.888, 15.354], [1.819, 6.07, 24.161], [4.439, 1.721, 25.22], [4.323, 1.708, 21.033], [6.025, 1.744, 16.271], [8.16, 1.359, 25.654], [3.317, 8.466, 20.76], [10.168, 9.768, 23.878], [8.284, 4.486, 25.868], [10.514, 1.358, 19.592], [1.418, 4.062, 22.094], [3.343, 5.835, 21.866], [2.442, 8.102, 24.951], [1.437, 10.034, 24.7], [2.304, 8.927, 19.035], [10.135, 1.667, 15.849], [1.631, 8.397, 16.904], [5.73, 5.257, 18.792], [7.783, 5.212, 17.002], [10.27, 7.992, 16.665], [9.019, 6.727, 19.956], [1.665, 6.981, 19.662], [9.702, 7.771, 15.074], [10.326, 6.277, 17.321], [7.914, 9.126, 20.215], [3.231, 5.132, 19.245], [8.336, 1.026, 14.942], [8.348, 4.14, 19.231], [4.088, 0.227, 12.21], [2.131, 10.694, 17.709], [8.746, 1.161, 17.347], [0.667, 4.851, 13.956], [9.488, 3.763, 15.715], [5.006, 8.213, 15.413], [4.268, 3.865, 18.559], [2.043, 10.235, 15.81], [6.027, 8.998, 19.22], [4.414, 8.994, 18.491], [1.651, 5.47, 20.654], [4.344, 7.106, 16.658], [5.412, 2.739, 19.508], [3.206, 2.864, 17.533], [5.018, 4.503, 16.732], [0.128, 10.141, 15.972], [9.072, 8.905, 17.605], [6.17, 5.922, 16.954], [7.197, 0.526, 16.253], [6.412, 9.543, 15.449]]}, "run_times": ["melt and quench of 2 cells with the learned potential PET-MAD, 64 runs (176 atoms): 2,266 to 5,828 s each on 4 vCPUs (AMD EPYC, Intel Xeon).", "r²SCAN relaxation, 126 runs (176 atoms): 113 to 816 s each on 16 vCPUs (AMD EPYC, Intel Xeon).", "HSE06 single point, 4 runs (176 atoms): 574 to 992 s each on 16 vCPUs (AMD EPYC, Intel Xeon).", "r²SCAN relaxation (176 atoms): 554 s on 16 vCPUs (AMD EPYC)."]}